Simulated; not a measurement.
{"series": "AlN with 12 Zn on cation sites and 12 X on cation sites, in a cell of 48 formula units, stress-free", "what_changes": "the element X", "about": "These values are gathered from the members' own records, and the series may have further members that aren't given here. A pair of members is compared in the methods that have both. The methods disagree on it if two put it in opposite orders, each by more than any stated margin, and it's otherwise too close to tell if one is within that margin. Signs are counted likewise. A percentage is null where the mean size is within the margin. Agreement between methods doesn't show that they're right.", "quantities": [{"quantity": "the rock salt phase's energy over the wurtzite phase's, in meV per formula unit", "methods_and_checks": ["DFT, from structures that the learned potential PET-MAD proposed. Each semilocal functional has its own relaxations, and any other method is a single point on those of r²SCAN+rVV10. Rock salt's cations are always quasi-random. The nearest checks against measurements follow, for r²SCAN+rVV10. The dopant's share past which rock salt is lower than wurtzite, against where it first appears in films: 33% off on 4 values (mark 25%). This missed our marks. It's 49% against 35 to 40% in AlScN, 37% against 58% in ZnMgO, and 19% against 30% in AlCrN."], "members": [{"member": "Ti", "r²SCAN+rVV10": 211.5, "r²SCAN": 260.6, "PBEsol": 155.7, "LDA": 136.8, "HSE06": 232.6}, {"member": "Zr", "r²SCAN+rVV10": 212.8, "r²SCAN": 258.3, "PBEsol": 151.6, "LDA": 143.7, "HSE06": 219.7}, {"member": "Hf", "r²SCAN+rVV10": 185.6, "r²SCAN": 233.8, "PBEsol": 133.4, "LDA": 125.8, "HSE06": 198.2}, {"member": "Si", "r²SCAN+rVV10": 568.3, "r²SCAN": 612.1, "PBEsol": 468.9, "LDA": 466.7, "HSE06": 563.5}, {"member": "Ge", "r²SCAN+rVV10": 555.4, "r²SCAN": 603.0, "PBEsol": 482.2, "LDA": 483.3, "HSE06": 576.9}, {"member": "Sn", "r²SCAN+rVV10": 427.5, "r²SCAN": 475.3, "PBEsol": 386.5, "LDA": 388.2, "HSE06": 456.2}], "agreement": {"margin": 2.0, "all methods": {"on_each_member's_sign": {"agree": 6, "disagree": 0}, "on_each_pair's_order": {"agree": 13, "disagree": 2}}, "r²SCAN against r²SCAN+rVV10": {"on_each_member's_sign": {"agree": 6, "disagree": 0}, "on_each_pair's_order": {"agree": 14, "disagree": 0, "too_close_to_tell": 1}, "mean_difference": 47.0, "mean_absolute_difference_as_percent_of_the_mean_size": 13.0, "mean_absolute_difference_in_changes_between_members_as_percent_of_their_mean_size": 1.1}, "PBEsol against r²SCAN+rVV10": {"on_each_member's_sign": {"agree": 6, "disagree": 0}, "on_each_pair's_order": {"agree": 13, "disagree": 1, "too_close_to_tell": 1}, "mean_difference": -63.8, "mean_absolute_difference_as_percent_of_the_mean_size": 17.7, "mean_absolute_difference_in_changes_between_members_as_percent_of_their_mean_size": 11.4}, "LDA against r²SCAN+rVV10": {"on_each_member's_sign": {"agree": 6, "disagree": 0}, "on_each_pair's_order": {"agree": 13, "disagree": 1, "too_close_to_tell": 1}, "mean_difference": -69.4, "mean_absolute_difference_as_percent_of_the_mean_size": 19.3, "mean_absolute_difference_in_changes_between_members_as_percent_of_their_mean_size": 11.4}, "HSE06 against r²SCAN+rVV10": {"on_each_member's_sign": {"agree": 6, "disagree": 0}, "on_each_pair's_order": {"agree": 13, "disagree": 1, "too_close_to_tell": 1}, "mean_difference": 14.3, "mean_absolute_difference_as_percent_of_the_mean_size": 4.4, "mean_absolute_difference_in_changes_between_members_as_percent_of_their_mean_size": 7.0}}}, {"quantity": "the wurtzite phase's gap, in eV", "methods_and_checks": ["DFT, from structures that the learned potential PET-MAD proposed. Each semilocal functional has its own relaxations, and any other method is a single point on those of r²SCAN+rVV10. The gap counts a defect's level. The nearest checks against measurements follow. The HSE06 gap, against AlScN, AlBN, AlYN and ZnMgO films: 12% off on 13 values (mark 10%); the changes are 39% off; 7 of 8 go the right way. This missed our marks."], "members": [{"member": "Ti", "r²SCAN+rVV10": 1.38, "r²SCAN": 1.39, "PBEsol": 1.18, "LDA": 1.14, "HSE06": 2.26}, {"member": "Zr", "r²SCAN+rVV10": 1.98, "r²SCAN": 2.01, "PBEsol": 1.67, "LDA": 1.63, "HSE06": 2.75}, {"member": "Hf", "r²SCAN+rVV10": 2.14, "r²SCAN": 2.17, "PBEsol": 1.79, "LDA": 1.75, "HSE06": 2.93}, {"member": "Si", "r²SCAN+rVV10": 2.74, "r²SCAN": 2.75, "PBEsol": 2.2, "LDA": 2.44, "HSE06": 3.64}, {"member": "Ge", "r²SCAN+rVV10": 1.74, "r²SCAN": 1.75, "PBEsol": 1.3, "LDA": 1.48, "HSE06": 2.68}, {"member": "Sn", "r²SCAN+rVV10": 0.9, "r²SCAN": 0.92, "PBEsol": 0.53, "LDA": 0.64, "HSE06": 1.74}], "agreement": {"margin": 0.03, "all methods": {"on_each_member's_sign": {"agree": 6, "disagree": 0}, "on_each_pair's_order": {"agree": 15, "disagree": 0}}, "r²SCAN against r²SCAN+rVV10": {"on_each_member's_sign": {"agree": 6, "disagree": 0}, "on_each_pair's_order": {"agree": 15, "disagree": 0}, "mean_difference": 0.0183, "mean_absolute_difference_as_percent_of_the_mean_size": 1.0, "mean_absolute_difference_in_changes_between_members_as_percent_of_their_mean_size": 1.5}, "PBEsol against r²SCAN+rVV10": {"on_each_member's_sign": {"agree": 6, "disagree": 0}, "on_each_pair's_order": {"agree": 15, "disagree": 0}, "mean_difference": -0.368, "mean_absolute_difference_as_percent_of_the_mean_size": 20.3, "mean_absolute_difference_in_changes_between_members_as_percent_of_their_mean_size": 18.0}, "LDA against r²SCAN+rVV10": {"on_each_member's_sign": {"agree": 6, "disagree": 0}, "on_each_pair's_order": {"agree": 15, "disagree": 0}, "mean_difference": -0.3, "mean_absolute_difference_as_percent_of_the_mean_size": 16.5, "mean_absolute_difference_in_changes_between_members_as_percent_of_their_mean_size": 9.0}, "HSE06 against r²SCAN+rVV10": {"on_each_member's_sign": {"agree": 6, "disagree": 0}, "on_each_pair's_order": {"agree": 15, "disagree": 0}, "mean_difference": 0.853, "mean_absolute_difference_as_percent_of_the_mean_size": 47.1, "mean_absolute_difference_in_changes_between_members_as_percent_of_their_mean_size": 10.4}}}, {"quantity": "the barrier to uniform reversal by the layered hexagonal structure, in meV per formula unit", "methods_and_checks": ["DFT, from structures that the learned potential PET-MAD proposed. Each semilocal functional has its own relaxations, and any other method is a single point on those of r²SCAN+rVV10. A barrier is its top over the starting state, so it leaves out the larger climb from any lower structure on the way. Barriers have no measured values. The nearest checks against measurements follow, for r²SCAN+rVV10. The steepest slope of a uniform reversal's energy against its polarisation, in stress-free cells, against alloy films' coercive fields: 4.0 times as large on 9 values (mark 50%). This missed our marks. In clamped AlScN it's 6 times. Films switch by nuclei and moving walls. That slope's relative changes, against those of coercive fields: the changes are 39% off; 12 of 14 go the right way. This met our marks."], "members": [{"member": "Ti", "r²SCAN+rVV10": 114.5, "r²SCAN": 125.9, "PBEsol": 89.3, "LDA": 82.5, "HSE06": 118.8}, {"member": "Zr", "r²SCAN+rVV10": 124.3, "r²SCAN": 132.8, "PBEsol": 94.8, "LDA": 94.7, "HSE06": 118.2}, {"member": "Hf", "r²SCAN+rVV10": 115.6, "r²SCAN": 125.2, "PBEsol": 90.1, "LDA": 89.0, "HSE06": 113.5}, {"member": "Si", "r²SCAN+rVV10": 392.5, "r²SCAN": 402.2, "PBEsol": 349.6, "LDA": 354.7, "HSE06": 388.2}, {"member": "Ge", "r²SCAN+rVV10": 377.1, "r²SCAN": 386.3, "PBEsol": 342.2, "LDA": 350.3, "HSE06": 376.9}, {"member": "Sn", "r²SCAN+rVV10": 293.7, "r²SCAN": 302.3, "PBEsol": 271.7, "LDA": 279.0, "HSE06": 296.0}], "agreement": {"margin": 2.0, "all methods": {"on_each_member's_sign": {"agree": 6, "disagree": 0}, "on_each_pair's_order": {"agree": 13, "disagree": 1, "too_close_to_tell": 1}}, "r²SCAN against r²SCAN+rVV10": {"on_each_member's_sign": {"agree": 6, "disagree": 0}, "on_each_pair's_order": {"agree": 14, "disagree": 0, "too_close_to_tell": 1}, "mean_difference": 9.5, "mean_absolute_difference_as_percent_of_the_mean_size": 4.0, "mean_absolute_difference_in_changes_between_members_as_percent_of_their_mean_size": 0.8}, "PBEsol against r²SCAN+rVV10": {"on_each_member's_sign": {"agree": 6, "disagree": 0}, "on_each_pair's_order": {"agree": 14, "disagree": 0, "too_close_to_tell": 1}, "mean_difference": -30.0, "mean_absolute_difference_as_percent_of_the_mean_size": 12.7, "mean_absolute_difference_in_changes_between_members_as_percent_of_their_mean_size": 5.9}, "LDA against r²SCAN+rVV10": {"on_each_member's_sign": {"agree": 6, "disagree": 0}, "on_each_pair's_order": {"agree": 14, "disagree": 0, "too_close_to_tell": 1}, "mean_difference": -27.9, "mean_absolute_difference_as_percent_of_the_mean_size": 11.8, "mean_absolute_difference_in_changes_between_members_as_percent_of_their_mean_size": 5.7}, "HSE06 against r²SCAN+rVV10": {"on_each_member's_sign": {"agree": 6, "disagree": 0}, "on_each_pair's_order": {"agree": 13, "disagree": 0, "too_close_to_tell": 2}, "mean_difference": -1.02, "mean_absolute_difference_as_percent_of_the_mean_size": 1.4, "mean_absolute_difference_in_changes_between_members_as_percent_of_their_mean_size": 3.1}}}, {"quantity": "the barrier on the lowest free path found, in meV per formula unit", "methods_and_checks": ["DFT, from structures that the learned potential PET-MAD proposed. Each semilocal functional has its own relaxations, and any other method is a single point on those of r²SCAN+rVV10. A barrier is its top over the starting state, so it leaves out the larger climb from any lower structure on the way. On a free path the rows of atoms needn't reverse in step, so its barrier depends on the cell's size. The main method is r²SCAN+rVV10. The other methods have only the saddle that is highest in the main one. Barriers have no measured values. The nearest checks against measurements follow, for r²SCAN+rVV10. The steepest slope of a uniform reversal's energy against its polarisation, in stress-free cells, against alloy films' coercive fields: 4.0 times as large on 9 values (mark 50%). This missed our marks. In clamped AlScN it's 6 times. Films switch by nuclei and moving walls. That slope's relative changes, against those of coercive fields: the changes are 39% off; 12 of 14 go the right way. This met our marks."], "members": [{"member": "Ti", "note": "Its own record lists a doubt. ", "r²SCAN+rVV10": 77.6, "r²SCAN": 74.5, "PBEsol": 72.4, "LDA": 74.4, "HSE06": 73.7}, {"member": "Zr", "r²SCAN+rVV10": 61.3, "r²SCAN": 57.4, "PBEsol": 56.0, "LDA": 59.9, "HSE06": 54.2}, {"member": "Hf", "note": "Its own record lists a doubt. In r²SCAN no saddle was found near the free path's top, so it has no value there.", "r²SCAN+rVV10": 65.0, "PBEsol": 60.4, "LDA": 63.7, "HSE06": 59.3}, {"member": "Si", "r²SCAN+rVV10": 101.0, "r²SCAN": 96.8, "PBEsol": 98.1, "LDA": 102.4, "HSE06": 96.7}, {"member": "Ge", "r²SCAN+rVV10": 104.3, "r²SCAN": 100.8, "PBEsol": 99.2, "LDA": 103.7, "HSE06": 99.7}, {"member": "Sn", "r²SCAN+rVV10": 90.5, "r²SCAN": 86.4, "PBEsol": 87.8, "LDA": 91.9, "HSE06": 84.7}], "agreement": {"margin": 2.0, "all methods": {"on_each_member's_sign": {"agree": 6, "disagree": 0}, "on_each_pair's_order": {"agree": 14, "disagree": 0, "too_close_to_tell": 1}}, "PBEsol against r²SCAN+rVV10": {"on_each_member's_sign": {"agree": 6, "disagree": 0}, "on_each_pair's_order": {"agree": 14, "disagree": 0, "too_close_to_tell": 1}, "mean_difference": -4.3, "mean_absolute_difference_as_percent_of_the_mean_size": 5.2, "mean_absolute_difference_in_changes_between_members_as_percent_of_their_mean_size": 6.1}, "LDA against r²SCAN+rVV10": {"on_each_member's_sign": {"agree": 6, "disagree": 0}, "on_each_pair's_order": {"agree": 14, "disagree": 0, "too_close_to_tell": 1}, "mean_difference": -0.617, "mean_absolute_difference_as_percent_of_the_mean_size": 1.9, "mean_absolute_difference_in_changes_between_members_as_percent_of_their_mean_size": 9.6}, "HSE06 against r²SCAN+rVV10": {"on_each_member's_sign": {"agree": 6, "disagree": 0}, "on_each_pair's_order": {"agree": 15, "disagree": 0}, "mean_difference": -5.23, "mean_absolute_difference_as_percent_of_the_mean_size": 6.3, "mean_absolute_difference_in_changes_between_members_as_percent_of_their_mean_size": 6.4}, "r²SCAN against r²SCAN+rVV10": {"on_each_member's_sign": {"agree": 5, "disagree": 0}, "on_each_pair's_order": {"agree": 10, "disagree": 0}, "mean_difference": -3.76, "mean_absolute_difference_as_percent_of_the_mean_size": 4.3, "mean_absolute_difference_in_changes_between_members_as_percent_of_their_mean_size": 2.6}}}, {"quantity": "the polarisation that reverses by the layered hexagonal structure, in μC/cm²", "methods_and_checks": ["DFT, from structures that the learned potential PET-MAD proposed. Each semilocal functional has its own relaxations, and any other method is a single point on those of r²SCAN+rVV10. The nearest checks against measurements follow, for r²SCAN+rVV10. The polarisation, against the remanent one of AlScN, AlBN, AlYN, AlGdN, GaScN and ZnMgO films: 7% off on 15 values (mark 10%); the changes are 37% off; 6 of 6 go the right way. This met our marks."], "members": [{"member": "Ti", "r²SCAN+rVV10": 124.8, "r²SCAN": 124.9, "PBEsol": 124.3, "LDA": 125.8}, {"member": "Zr", "r²SCAN+rVV10": 108.3, "r²SCAN": 108.7, "PBEsol": 106.6, "LDA": 107.2}, {"member": "Hf", "r²SCAN+rVV10": 110.7, "r²SCAN": 111.3, "PBEsol": 109.4, "LDA": 110.2}, {"member": "Si", "r²SCAN+rVV10": 139.6, "r²SCAN": 139.1, "PBEsol": 139.1, "LDA": 141.6}, {"member": "Ge", "r²SCAN+rVV10": 136.1, "r²SCAN": 135.6, "PBEsol": 135.6, "LDA": 138.2}, {"member": "Sn", "r²SCAN+rVV10": 126.9, "r²SCAN": 126.4, "PBEsol": 126.8, "LDA": 129.2}], "agreement": {"margin": 0.3, "all methods": {"on_each_member's_sign": {"agree": 6, "disagree": 0}, "on_each_pair's_order": {"agree": 15, "disagree": 0}}, "r²SCAN against r²SCAN+rVV10": {"on_each_member's_sign": {"agree": 6, "disagree": 0}, "on_each_pair's_order": {"agree": 15, "disagree": 0}, "mean_difference": -0.0667, "mean_absolute_difference_as_percent_of_the_mean_size": 0.3, "mean_absolute_difference_in_changes_between_members_as_percent_of_their_mean_size": 3.7}, "PBEsol against r²SCAN+rVV10": {"on_each_member's_sign": {"agree": 6, "disagree": 0}, "on_each_pair's_order": {"agree": 15, "disagree": 0}, "mean_difference": -0.767, "mean_absolute_difference_as_percent_of_the_mean_size": 0.6, "mean_absolute_difference_in_changes_between_members_as_percent_of_their_mean_size": 4.4}, "LDA against r²SCAN+rVV10": {"on_each_member's_sign": {"agree": 6, "disagree": 0}, "on_each_pair's_order": {"agree": 15, "disagree": 0}, "mean_difference": 0.967, "mean_absolute_difference_as_percent_of_the_mean_size": 1.2, "mean_absolute_difference_in_changes_between_members_as_percent_of_their_mean_size": 11.0}}}]}